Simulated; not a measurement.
{"formula": "AuIn2Te", "space_group": "Pmn2_1", "property": "plasma frequency and Fermi velocity", "method": {"name": "r²SCAN+rVV10", "program": "The DFT code and BoltzTraP2 26.3.1", "known_error": "In our tests on 28 metals, its plasma frequencies missed the measured ones by 13% in the median and were mostly too high, most of all in the magnets Fe and FeSn, at 1.7 and 2.6 times the measured."}, "notes": ["BoltzTraP2 interpolated the bands from 180 irreducible k-points. The sums over the Fermi surface are at 300 K, without spin–orbit coupling. The plasma frequency is Drude's, unscreened. All electrons are taken to have one mean free path λ, which isn't calculated. Correlations that make electrons heavier are left out."], "structure": {"cell": {"a": 4.358, "b": 9.898, "c": 5.039}, "sites": [["Au", "2a", 0, 0.154, 0], ["In", "2a", 0, 0.0236, 0.496], ["In", "2a", 0, 0.3583, 0.6365], ["Te", "2a", 0, 0.6518, 0.7399]], "relaxed_in": "r²SCAN+rVV10", "starting_structure": "a calculated one from the Alexandria database"}, "values": {"plasma_frequency_eV": 3.48, "rms_fermi_velocity_1e5_m_per_s": 8.59, "resistivity_times_mean_free_path_1e-16_ohm_m2": 36.6, "lowest_plasma_frequency_eV": 2.64, "highest_plasma_frequency_eV": 4.2, "resistivity_times_mean_free_path_along_best_axis_1e-16_ohm_m2": 26.7, "resistivity_times_mean_free_path_along_worst_axis_1e-16_ohm_m2": 57.2}, "ground_state": {"method": "r²SCAN+rVV10", "program": "dft", "energy_above_hull_meV_per_atom": 107, "magnetic_order": "none"}, "notes_on_the_results": {"notes": ["The plasma frequency is 4.20 eV along a, 3.42 along c and 2.64 along b, with a root mean square of 3.48. On their own k-mesh, these sums have 0.17 states per eV and atom at the Fermi level.", "The resistivity times λ is 26.7 × 10⁻¹⁶ Ω m² along a, 37.1 along c and 57.2 along b, with a harmonic mean of 36.6."]}, "run_times": {"this_property": ["r²SCAN+rVV10 single point with band energies, 3 runs (8 atoms, 210 k-points): from 17 s (bands at 72 k-points) to 35 s (bands at 320 k-points) on 16 vCPUs (Intel Xeon), summing to 74 s.", "BoltzTraP2, band interpolation and Boltzmann transport, 2 runs (8 atoms, 5 bands): 5 s (180 irreducible k-points) and 6 s (72 irreducible k-points) on 4 vCPUs (AMD EPYC).", "Together these used 20 vCPU-minutes."]}}